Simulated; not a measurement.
{"formula": "Sn3SeS3", "space_group": "P2_1/m", "property": "Mössbauer parameters", "of": {"nucleus": "119Sn"}, "method": {"name": "r²SCAN+rVV10", "program": "dft", "known_error": "In our tests its isomer shifts missed 27 measured ones by 0.12 mm/s on average, and its splittings were typically a quarter off, and too large for tin(II)."}, "notes": ["The parameters are for atoms at rest. Velocities are for the γ ray of 23.87 keV. The splitting has the sign of eQVzz, for the excited level's tabulated quadrupole moment Q of −132 mb (Stone, IAEA, INDC(NDS)-0833, 2021). A site's number counts its element's sites in the structure's order.", "The isomer shift is against CaSnO₃ or SnO₂, from the density at the nucleus by a straight line that is fitted to the measured shifts of 27 sites. How well it ranks similar crystals hasn't been tested.", "Spin–orbit coupling is left out, which can move the gradients at and beside Sn. In our tests it moved some heavy elements' by next to nothing, and Bi's in Bi₂Se₃ by over half.", "Where the asymmetry is near 1, the signs and Vzz's axis say little."], "caution": "The crystal's structure or ground state is in some doubt; see the notes after the results.", "structure": {"cell": {"a": 9.142, "b": 3.786, "c": 10.773, "beta": 101.72}, "sites": [["Sn", "2e", 0.0626, 0.25, 0.139], ["Sn", "2e", 0.6537, 0.25, 0.6153], ["Sn", "2e", 0.6344, 0.25, 0.1332], ["Se", "2e", 0.7164, 0.25, 0.8657], ["S", "2e", 0.1806, 0.25, 0.7977], ["S", "2e", 0.1585, 0.25, 0.3907], ["S", "2e", 0.5499, 0.25, 0.3775]], "relaxed_in": "r²SCAN+rVV10", "starting_structure": "a calculated one from the Alexandria database"}, "values": {"sites": {"Sn1": {"isomer_shift_mm_per_s": 3.33, "quadrupole_splitting_mm_per_s": 0.95, "Vzz_1e21_V_per_m2": -11.2, "asymmetry": 0.36, "Vzz_axis": "at 40° to its shortest bond (to S)"}, "Sn2": {"isomer_shift_mm_per_s": 1.27, "quadrupole_splitting_mm_per_s": 0.32, "Vzz_1e21_V_per_m2": -3.48, "asymmetry": 0.88, "Vzz_axis": "along its bonds to S and Se"}, "Sn3": {"isomer_shift_mm_per_s": 3.21, "quadrupole_splitting_mm_per_s": -1.99, "Vzz_1e21_V_per_m2": 22.6, "asymmetry": 0.63, "Vzz_axis": "at 88° to its shortest bond (to S)"}}, "mean_isomer_shift_mm_per_s": 2.6}, "ground_state": {"method": "r²SCAN+rVV10", "program": "dft", "energy_above_hull_meV_per_atom": 84, "magnetic_order": "none"}, "notes_on_the_results": {"notes": ["By Löwdin's projections, Sn1's valence shell holds 1.78 s and 1.82 p electrons, of which the p orbital along the axis of Vzz holds 0.69 electrons, and the two across it 0.56 each on average; Sn2's valence shell holds 1.22 s and 1.98 p electrons, of which the p orbital along the axis of Vzz holds 0.67 electrons, and the two across it 0.65 each on average; Sn3's valence shell holds 1.77 s and 1.81 p electrons, of which the p orbital along the axis of Vzz holds 0.51 electrons, and the two across it 0.65 each on average. These counts move charge from anions to cations, so they compare only between sites with like neighbours, and to about 0.03 electron. In our tests an imbalance of under 0.2 electron followed the gradient poorly. In a few test crystals an s electron was worth about +3.6 mm/s of shift, and a p electron −0.4.", "The remaining notes are on the crystal's structure and ground state.", "The crystal's relaxation moved far from the starting structure.", "The ground state's bands, in r²SCAN+rVV10, touch or overlap only slightly, and that functional can close a real gap."]}, "run_times": {"this_property": ["r²SCAN+rVV10 single point with electric field gradients, 2 runs (14 atoms): 16 s (240 k-points) and 25 s (504 k-points) on 16 vCPUs (AMD EPYC).", "r²SCAN+rVV10 single point (14 atoms, 240 k-points): 25 s on 16 vCPUs (AMD EPYC).", "Together these used 18 vCPU-minutes."]}}